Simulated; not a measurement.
{"formula": "Gd2UN4", "space_group": "Pbam", "property": "refractive index and optical absorption", "method": {"name": "r²SCAN by independent particles, moved to HSE06's gap, without excitons, local fields, phonons or spin–orbit coupling", "program": "dft", "known_error": "We have no test on magnets, and in our tests on 54 other crystals with direct gaps over 1.2 eV, it missed the refractive index measured below the gap by 3% on average."}, "notes": ["Spin–orbit coupling, which is left out, narrows the band gap by an estimated 0.19 eV, and may move the onsets by as much.", "The onsets share the error of HSE06's gap. In our three tests on gaps that end in an empty f level, HSE06 without spin–orbit coupling lay 0 to 1.1 eV above the measured optical gap.", "Coordinates of k are in the reciprocal axes of the conventional cell.", "The remaining notes are on the crystal's structure and ground state.", "In our tests against measurement, r²SCAN bound U₂N₃ too strongly, by 0.12 to 0.15 eV per atom, though it had UN's formation energy right.", "The gap in r²SCAN is typically 20 to 30% too narrow, by our tests.", "With spin–orbit coupling a gap in r²SCAN is usually too narrow, so it needn't be nearer the real one than the gap without.", "r²SCAN can choose the wrong magnetic order, or give one to a crystal that really has none."], "caution": "Some of these results are doubtful; see the notes after them.", "values": {"refractive_index_at_long_wavelengths": 2.78, "electronic_permittivity": 7.71, "refractive_index_at_589_nm": 2.98, "refractive_index_at_589_nm_by_polarisation": {"along a": 2.98, "along b": 3.01, "along c": 2.95}, "birefringence_at_long_wavelengths": 0.055, "birefringence_at_589_nm": 0.058, "abbe_number": null, "onset_of_direct_absorption_at_1_per_μm_eV": 2.8, "onset_above_band_gap_eV": 0.43, "onset_of_direct_absorption_at_10_per_μm_eV": 3.08, "direct_absorption_at_589_nm_per_μm": 0, "efficiency_of_an_ideal_solar_cell_0.5_μm_thick_by_direct_absorption_percent": 5.9}, "structure": {"cell": {"a": 5.856, "b": 9.808, "c": 3.552}, "sites": [["Gd", "4g", 0.0638, 0.3228, 0], ["U", "2b", 0, 0, 0.5], ["N", "4g", 0.2297, 0.0439, 0], ["N", "4h", 0.1431, 0.808, 0.5]], "relaxed_in": "r²SCAN", "starting_structure": "a guess, made by putting other elements into another crystal's structure, and relaxing or resizing it with learned potentials"}, "ground_state": {"method": "r²SCAN", "program": "dft", "energy_above_hull_meV_per_atom": 0, "magnetic_order": "antiferromagnetic"}, "notes_on_the_results": {"notes": ["Every transition is moved up by 1.11 eV, which makes the least direct gap 2.78 eV, as in HSE06. The band gap in HSE06 is 2.37 eV, and without phonons nothing is absorbed between the two.", "The transition across r²SCAN's least direct gap, at the zone-boundary point k = (0, 0, 0.5), is forbidden or nearly so: its Kane energy 2|p|²/m is under 0.01 eV. The first transition at that point whose mean Kane energy is 1 eV or more lies 0.99 eV higher.", "The polarisations' onsets lie close together: their spread, from where one reaches 1 per μm to where all do, is 0.06 eV.", "Up to 10 eV, the mean ε₂, smoothed by 0.1 eV, has peaks of 9.3 at 4.7 eV and 7.0 at 9.4 eV.", "The mean index rises by 0.2145 from 656 to 486 nm, for an Abbe number of 9.2, which doesn't count, since with phonons the crystal would absorb some of that light across its indirect gap.", "Sunlight (AM1.5G) offers 8.0 mA/cm² above the band gap of 2.37 eV, of which a film 500 nm thick on a mirror, with no reflection at its front, absorbs 3.1 by direct transitions. With only the radiative loss of a perfect absorber with that gap, a film's efficiency would be 5.9%. With so indirect a gap a real film also absorbs with a phonon's help, as silicon does, and could be far more efficient.", "In a magnet one shift for all transitions is crude, and those within an ion's own shell, which colour many such crystals, are missing. If p, d or f levels of uranium form a band edge, spin–orbit coupling mixes them, which can brighten a weak or forbidden transition, though not one that parity forbids. r²SCAN misplaces the f levels of Gd and uranium, so the transitions from or to them are unreliable."]}, "run_times": {"this_property": ["HSE06 single point with band energies (14 atoms, 54 k-points, bands at 8 k-points, spin-polarised): 7.3 min on 16 vCPUs (Intel Xeon).", "r²SCAN single point with independent-particle optics, 2 runs (14 atoms, 180 k-points, spin-polarised): 85 s (1 k-point for the optics, 93 empty bands) and 8.5 min (116 empty bands, k·p interpolation between the k-points) on 16 vCPUs (Intel Xeon).", "Together these used 4.6 vCPU-hours."]}}